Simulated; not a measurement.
{"title": "A matched pair for the selective deposition of SiGe or Ge: Ge₂H₆, with no inhibitor, on bare Si and on dried SiO₂", "precursor": "Ge₂H₆ [digermane]", "series": ["Selective deposition: each precursor, with no inhibitor, on two surfaces. The first is bare Si(100), with buckled dimers (p(2×2)), and the second is dried amorphous SiO₂, with strained, exposed Si and 1.4 free OH per nm²", "Selective deposition: Ge₂H₆ [digermane], with no inhibitor, on two surfaces. The first is bare Si(100), with buckled dimers (p(2×2)), and the second is each member in turn"], "method": "Plane-wave PAW DFT, on periodic slabs. Learned potentials quenched any glass and proposed the poses and paths, and r²SCAN+rVV10 refined the lowest, so it gives the structures, bond lengths and charges. The other functionals' energies are single points on those structures, with hybrids only where the slab has a gap. A lower pose or path may exist, and only a few sorts of first reaction were searched.", "known_errors": "Such calculations failed our test of whether they predict a measured selectivity. A kinetic rule, which we fixed beforehand, turned their energies into a call of growth on one surface, on the other, or with no selectivity. It was right for 22 of 50 published cases (44%), where always saying “no selectivity” is right for 25. Of the 25 selective cases it got 6 and had 3 backwards, and it called 9 of the other 25 selective. Where all the functionals agreed it was right for 19 of 38. On 24 further cases it got 11, as does that same guess. This tests the slabs, the energies and that rule together, and says nothing of any one energy's accuracy. The simpler comparisons of rates that are given here weren't tested themselves, and neither they nor the methods' agreement should be read as a forecast of whether or where a film grows. Each surface is one small, ideal patch, which is taken to stay as it is. A rate is that of the most reactive site that was found, however scarce, so a face with few such sites can seem as reactive as one with many. Steps, grain boundaries, dirt, later reactions, the precursor's decomposition in the gas and the growth of nuclei are left out, so a ratio of first steps' rates isn't a film's selectivity. This method's transition states missed our check against measurements: r²SCAN+rVV10 put 18 of 19, mostly of small molecules on silicon and metals, lower against the gas than experiments do, and was off by 0.38 eV on average (76% of their mean size, or 3.7 decades in a rate at 250 °C), and rev-vdW-DF2 by 0.30 eV (59%). A second check judged r²SCAN+rVV10's mean errors by pass marks that we fixed beforehand. Its measurements are mostly of small molecules, and its desorptions mostly of weakly bound ones, near 200 K. The 55 free-energy barriers to desorption from metals were 22% off, mostly too high, which passes, but is no better than guessing one value for all (rev-vdW-DF2 was 30% off, mostly too low, and misses). Without Au and Ag r²SCAN+rVV10's error is 32%, which would miss. The 31 on bare oxides and graphite were 18% off, which passes (rev-vdW-DF2 was 29% off, and misses). The 20 prefactors of desorption were 1.5 decades off, mostly too high, which only just passes, but is no better than guessing one value for all. The 16 free-energy barriers to a first reaction on metals were 26% off, mostly too low, which misses (rev-vdW-DF2 was 26% off, mostly too low, and misses). The 14 free-energy barriers to a layer's decomposition on metals were 51% off, mostly too high, which misses, and is no better than guessing one value for all (rev-vdW-DF2 was 50% off, and misses). The worst was four times too high, in a perfect layer that left its fragments no free site, and 3 more layers gave no value. The 10 chances that a precursor reacts at a collision were 4.2 decades off, too high in 8, which misses, and is no better than guessing one value for all (rev-vdW-DF2 was 4.0 decades off, too high in 8, and misses). About half of those references are our estimates from the dose that saturates a face, whereas the calculation is for its best site. The 12 chances that H₂ or CH₄ reacts at a collision with a metal were 1.6 decades off, too high in 12, which passes (rev-vdW-DF2 was 1.0 decades off, too high in 10, and passes). The 43 full layers' densities were 27% off, which misses. On metals the outcome was right for 42 of 43 molecules that react on heating, and 18 of 27 that leave whole, which misses. Another 5 of its slowest cases hadn't ended. No rate was checked for a precursor of Mo, Ru or Hf, on a native oxide, or for any precursor on a layer. The dried SiO₂ slab isn't in its lowest form. The values here count from the slab as it was prepared, unless they say otherwise. ", "definitions": "Energies are electronic ones, in eV, with no zero-point term. A binding energy, a top and a reaction energy count from the surface and the molecule apart, and are negative where they lie lower. A reaction's top is its highest saddle, or what stands in for one, and its products may lie higher still. Its barrier is that top above the whole molecule's bound state, as it's given. No barrier was searched between that state and the gas or a path's start, so the desorption barrier is taken as the binding's size. A reaction's values are those of the site where its path was followed, and its product may lie lower at another. A table of the fastest reaction's rates takes each method's own fastest at each temperature. A star marks what is bound to the surface, and ·H a molecule or ligand that has taken up a hydrogen.", "rates": {"about": "Rates are by transition-state theory, from each named method's energies on r²SCAN+rVV10's structures, with a value for each temperature. The spread is the range of the methods' logarithms. rev-vdW-DF2 and optB88-vdW are close kin, so their agreement shows little. Gases are ideal, with their translation, rigid rotation, symmetry number and spin. Calculated vibrations are r²SCAN+rVV10's harmonic ones, of the whole molecule and of the surface's light atoms that it engages. A small imaginary one counts as real, and any under 50 cm⁻¹ is raised to that. Estimated vibrations come from a rule of ours, which turns a gas's rigid motions into soft vibrations and is fitted to calculated ones, so their prefactors are only typical ones. On 919 calculated states, most of them outside that fit, it misses the free energy's thermal part by 12% on average (about 13-fold in a rate at 280 °C), and by far more with bulky ligands, so it's shifted to match a like calculated state where there is one. Every site is taken to cover 0.2 nm², to match the calculated one, to ignore its neighbours and to trap each molecule that strikes it while it's empty. Desorption follows from that by detailed balance. “At once” marks a constant over kT/h, about 10¹³ s⁻¹, where this theory fails and no spread is given. A reaction's rate is how fast an unreacted site is converted for good, if that were its only reaction. A product can fall back until its by-product leaves, or until a further step uses it up, which is assumed to take a second. Only the time that a site spends unreacted is counted, so a rate can exceed that step's. The rate includes the wait for a molecule, so it can't exceed the collisions, and methods that all reach that limit may still differ on the barrier. Tunnelling, other conformers and a weakly bound molecule's free gliding are left out, so the spread isn't the whole error. These are single steps on an ideal face, and not rates of growth.", "celsius": [400, 500, 600], "pressures_Pa": {"precursor": 10}}, "surfaces": {"bare Si": {"is": "bare Si(100), with buckled dimers (p(2×2))", "note": "The p(2×2) buckling stands in for the real face's closely related c(4×2).", "slab's_band_edges_from_the_vacuum_eV": {"r²SCAN+rVV10": {"highest_filled": -5.35, "lowest_empty": -4.9}, "HSE06-D3(BJ)": {"highest_filled": -5.51, "lowest_empty": -4.7}}}, "dried SiO₂": {"is": "dried amorphous SiO₂, with strained, exposed Si and 1.4 free OH per nm²", "note": "This is one patch of 1.5 nm² of one glass, whose sites differ from each other and from other patches'. It has strained small rings, and hollows about 5 Å deep. Its two silanols are a vicinal pair, with no hydrogen bond. One top Si is strongly flattened, and may be unusually reactive.", "slab's_band_edges_from_the_vacuum_eV": {"r²SCAN+rVV10": {"highest_filled": -8.0, "lowest_empty": -2.2}, "HSE06-D3(BJ)": {"highest_filled": -8.93, "lowest_empty": -2.02}}}}, "precursor_on_the_clean_surfaces": {"bare Si": {"cell": "1.18 nm², 72 atoms before the gas, 2×2 k-points and 510 eV", "doubts": ["Scissions were searched for within a row of dimers. One across the trough between two rows is given only if a pose fell that way, and its top might be lower, as one molecule's was by 0.25 eV."], "whole_molecule": {"held_by": "one of its H, which bridges to the face's Si", "shortest_distances_Å": {"its H to the face's Si": 1.76}, "its_most_stretched_bond": "Ge–H, by 6%", "binding_energy_eV": {"r²SCAN+rVV10": -0.71, "rev-vdW-DF2": -0.67, "optB88-vdW": -0.77, "HSE06-D3(BJ)": -0.92, "spread": "0.25 eV (35%)"}, "vibrations": "calculated", "desorption": {"log10_prefactor_per_second_at_500_C": 15.6, "log10_rate_constant_per_second": {"r²SCAN+rVV10": [11.4, 11.9, 12.3], "rev-vdW-DF2": [11.6, 12.2, 12.6], "optB88-vdW": [10.9, 11.6, 12.0], "HSE06-D3(BJ)": [9.8, 10.6, 11.1], "spread": [1.8, 1.6, 1.5]}}}, "fastest_reaction_by_r²SCAN+rVV10_at_500_C": {"equation": "Ge₂H₆ → GeH₂(GeH₃)* + H*", "sort": "scission of its Ge–H bond", "lengths_at_its_top_Å": {"Ge–H, parting": 1.65, "Ge–Si, forming": 3.18, "H–Si, forming": 1.87}, "barrier_eV": {"r²SCAN+rVV10": 0.19, "rev-vdW-DF2": 0.2, "optB88-vdW": 0.23, "HSE06-D3(BJ)": 0.28, "spread": "0.09 eV (47%)"}, "top_eV": {"r²SCAN+rVV10": -0.52, "rev-vdW-DF2": -0.47, "optB88-vdW": -0.53, "HSE06-D3(BJ)": -0.64, "spread": "0.17 eV (33%)"}, "reaction_energy_eV": {"rev-vdW-DF2": -2.25, "optB88-vdW": -2.36, "HSE06-D3(BJ)": -2.56}, "vibrations": "calculated and estimated", "log10_prefactor_per_second_at_500_C": 14.1}, "other_reactions": [{"equation": "Ge₂H₆ → GeH₃* + GeH₃* (one of its paths)", "r²SCAN+rVV10": {"reaction_energy_eV": -2.58}, "notes_on_the_results": {"doubts": ["No path was found."]}}, {"equation": "Ge₂H₆ → GeH₃* + GeH₃* (one of its paths)", "doubts": ["Some of these results are doubtful; see the notes after them."], "r²SCAN+rVV10": {"top_eV": 0.0, "reaction_energy_eV": -2.58}, "notes_on_the_results": {"doubts": ["Another proposed path, which might be lower, came to nothing in DFT.", "Its reaction energy is that of a lower form of the product, to which no way was calculated."]}}]}, "dried SiO₂": {"cell": "1.45 nm², 95 atoms before the gas, 1×1 k-points and 540 eV", "whole_molecule": {"held_by": "no bond or hydrogen bond, going by distances", "shortest_distances_Å": {"its Ge to the face's O": 3.3}, "bader_charge_of_the_bound_molecule_e": 0.03, "binding_energy_eV": {"r²SCAN+rVV10": -0.52, "rev-vdW-DF2": -0.47, "optB88-vdW": -0.68, "HSE06-D3(BJ)": -0.69, "ωB97M-V": -0.59, "spread": "0.22 eV (42%)"}, "vibrations": "calculated", "desorption": {"log10_rate_constant_per_second": {"r²SCAN+rVV10": [12.9, "at once", "at once"], "rev-vdW-DF2": ["at once", "at once", "at once"], "optB88-vdW": [11.7, 12.2, 12.6], "HSE06-D3(BJ)": [11.6, 12.1, 12.5], "ωB97M-V": [12.3, 12.8, 13.1]}}}, "fastest_reaction_by_r²SCAN+rVV10_at_500_C": {"equation": "Ge₂H₆ → Ge₂H₅* + H*, with the H going to the face's O, opening one of the face's Si–O bonds", "doubts": ["Some of these results are doubtful; see the notes after them."], "sort": "loss of a proton from its Ge–H to the face's O", "lengths_at_its_top_Å": {"Ge–H, parting": 1.79, "O–Si, parting": 1.95, "H–O, forming": 1.33, "Ge–Si, forming": 2.64}, "barrier_eV": {"r²SCAN+rVV10": 1.32, "rev-vdW-DF2": 1.24, "optB88-vdW": 1.39, "HSE06-D3(BJ)": 1.39, "ωB97M-V": 1.63, "spread": "0.39 eV (30%)"}, "top_eV": {"r²SCAN+rVV10": 0.8, "rev-vdW-DF2": 0.77, "optB88-vdW": 0.71, "HSE06-D3(BJ)": 0.7, "ωB97M-V": 1.04, "spread": "0.34 eV (43%)"}, "reaction_energy_eV": {"r²SCAN+rVV10": -1.29, "rev-vdW-DF2": -1.22, "optB88-vdW": -1.37, "HSE06-D3(BJ)": -1.5, "ωB97M-V": -1.28, "spread": "0.28 eV (22%)"}, "vibrations": "calculated", "log10_prefactor_per_second_at_500_C": 12.9, "notes_on_the_results": {"doubts": ["By r²SCAN+rVV10 at 500 °C its product mostly falls back, so its rate rests on the assumed further step, and would be higher if that is quicker."]}}, "other_reactions": [{"equation": "Ge₂H₆ → GeH₂(GeH₃)* + H*, opening one of the face's Si–O bonds", "r²SCAN+rVV10": {"top_eV": 0.07, "reaction_energy_eV": -1.06}, "notes_on_the_results": {"doubts": ["At 500 °C its product mostly falls back."]}}, {"equation": "Ge₂H₆ → GeH₃* + GeH₃*, opening one of the face's Si–O bonds", "r²SCAN+rVV10": {"top_eV": 0.76, "reaction_energy_eV": -0.58}, "notes_on_the_results": {"doubts": ["At 500 °C its product mostly falls back."]}}, {"equation": "O–H* + Ge₂H₆ → O–GeH₂(GeH₃)* + H₂", "r²SCAN+rVV10": {"top_eV": 1.5}}, {"equation": "O–H* + Ge₂H₆ → O–GeH₃* + GeH₄", "r²SCAN+rVV10": {"top_eV": 1.61}}]}}, "comparison": {"about": "These are calculated steps on ideal slabs, and no forecast of whether or where a film grows, even where the methods agree. A rule that we built on such steps called 22 of 50 published cases of selective deposition rightly (44%), where always saying “no selectivity” gets 25. What follows comes from the same states as the rates above. The precursor's uptake is how often an empty site gains it for at least a second. Where the bound molecule stays that long, every collision is assumed to count, less any that a calculated saddle before that state turns back. Otherwise it's the collisions times the chance of its likeliest reaction that leaves its central atom there. It has a range where a product can fall back or carry that atom off, or where the whole molecule, if it ignored its neighbours, would fill most sites but leaves within a second, as the further step that uses that state up takes a second or no time. Where r²SCAN+rVV10 has a by-product leave within that second, its calculated exit is the further step, and gives no range.", "log10_of_the_precursor's_uptake_on_bare Si_over_that_on_dried SiO₂": {"r²SCAN+rVV10": ["6.2 to 9.5", "5.8 to 9.0", "4.4 to 9.7"], "rev-vdW-DF2": ["6.4 to 9.2", "5.1 to 8.5", "3.4 to 10.0"], "optB88-vdW": ["5.0 to 8.8", "4.5 to 8.2", "2.9 to 9.3"], "HSE06-D3(BJ)": ["5.5 to 8.8", "5.3 to 8.1", "4.3 to 7.8"], "spread": [1.4, 1.3, 2.2]}, "at_500_C": "By r²SCAN+rVV10, on bare Si the precursor is taken up by reacting (Ge₂H₆ → GeH₂(GeH₃)* + H*), at about 10^4 s⁻¹. On dried SiO₂ the precursor is taken up by reacting (Ge₂H₆ → Ge₂H₅* + H*, with the H going to the face's O, opening one of the face's Si–O bonds), at about 10^-5 s⁻¹, or at about 10^-2 s⁻¹ if the product of another path (Ge₂H₆ → GeH₂(GeH₃)* + H*, opening one of the face's Si–O bonds), which can fall back, is used up at once. Its calculated uptake is at least tenfold faster on bare Si by all 4 methods."}, "run_times": {"about": "Measured hours of all the calculations that this pair draws on, most of which other records share. A card is a GPU.", "programs": ["dft", "PET-MAD-S 1.6.0", "simple-dftd3 1.7"], "r²SCAN+rVV10": {"core_hours": 173.84}, "rev-vdW-DF2": {"core_hours": 12.36}, "optB88-vdW": {"core_hours": 9.05}, "HSE06-D3(BJ)": {"core_hours": 57.48}, "ωB97M-V": {"core_hours": 82.33}, "searches, and other runs": {"core_hours": 189.23, "card_hours": 0.18}}}